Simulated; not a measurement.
{"formula": "Tl4Pr3DyS8", "space_group": "R-3m", "property": "electric field gradients and quadrupole couplings", "method": {"name": "r²SCAN+rVV10", "program": "our DFT code", "known_error": "In our tests on 74 crystals, 83 quadrupole couplings of various elements lay typically 10% from the measured ones, and within 25% four times in five, though small ones can be far off."}, "notes": ["The gradients are for atoms at rest. Vzz is the tensor's principal value of largest size. A coupling is the size of eQVzz/h, for the isotope's tabulated quadrupole moment Q (Stone, IAEA, INDC(NDS)-0833, 2021). A site's number counts its element's sites in the structure's order.", "Spin–orbit coupling is left out, which can move the gradients at and beside Tl. In our tests it moved some heavy elements' by next to nothing, and Bi's in Bi₂Se₃ by over half.", "We haven't compared a gradient at Tl1 and Tl2 with measurement, so the known error doesn't cover it.", "Any hyperfine field from the 4f moments of Pr and Dy is left out.", "The remaining notes are on the crystal's structure and ground state.", "Pr and Dy are calculated as trivalent, with their 4f electrons held in the core, so those moments and levels are left out. Their PAW files are pslibrary's, regenerated with an added f projector that was set by agreement with VASP.", "The gap in r²SCAN+rVV10 is typically 20 to 30% too narrow, by our tests.", "The ground state's values with spin–orbit coupling are our DFT code's without it, plus the changes that VASP finds in r²SCAN, since our DFT code can't add it with our PAW files that hold 4f electrons in the core."], "caution": "Some of these results are doubtful; see the notes after them.", "structure": {"cell": {"a": 8.268, "c": 22.296}, "sites": [["Tl", "3a", 0, 0, 0], ["Tl", "9e", 0.5, 0, 0], ["Pr", "9d", 0.5, 0, 0.5], ["Dy", "3b", 0, 0, 0.5], ["S", "6c", 0, 0, 0.2368], ["S", "18h", 0.1615, 0.8385, 0.5685]], "relaxed_in": "r²SCAN+rVV10", "starting_structure": "a calculated one from the Alexandria database"}, "values": {"sites": {"Tl1": {"Vzz_1e21_V_per_m2": -5.46, "asymmetry": 0.0}, "Tl2": {"Vzz_1e21_V_per_m2": -6.41, "asymmetry": 0.08}, "Pr": {"Vzz_1e21_V_per_m2": null}, "Dy": {"Vzz_1e21_V_per_m2": null}, "S1": {"Vzz_1e21_V_per_m2": 1.35, "asymmetry": 0.0, "Vzz_axis": "along c", "isotope": "33S", "quadrupole_coupling_size_MHz": 2.26, "highest_NQR_line_MHz": 1.13}, "S2": {"Vzz_1e21_V_per_m2": 1.01, "asymmetry": 0.83, "Vzz_axis": "at 37° to its shortest bond (to Dy)", "isotope": "33S", "quadrupole_coupling_size_MHz": 1.69, "highest_NQR_line_MHz": 0.938}}}, "ground_state": {"method": "r²SCAN+rVV10", "program": "our DFT code", "energy_above_hull_meV_per_atom": 6, "magnetic_order_without_4f_moments": "none"}, "notes_on_the_results": {"notes": ["In 10²¹ V/m², Vzz comes out as +4.44 (asymmetry 0.35) at Pr and +2.43 (asymmetry 0.00) at Dy. That isn't given as a value, since the 4f electrons are frozen as a round shell, which leaves out their own gradient.", "By Löwdin's projections, S1's p orbital along the axis of Vzz holds 1.56 electrons, and the two across it 1.59 each on average; S2's p orbital along the axis of Vzz holds 1.57 electrons, and the two across it 1.59 each on average. These counts move charge from anions to cations, so they compare only between sites with like neighbours, and to about 0.03 electron. In our tests an imbalance of under 0.2 electron followed the gradient poorly.", "Where the asymmetry is near 1, Vzz's sign and axis say little."]}, "run_times": {"this_property": ["Our DFT code, r²SCAN+rVV10 single point with electric field gradients (16 atoms, 108 k-points): 13 s on 4 vCPUs (AMD EPYC).", "Our DFT code, r²SCAN+rVV10 single point (16 atoms, 108 k-points): 21 s on 4 vCPUs (AMD EPYC).", "Together these used 2.3 vCPU-minutes."]}}